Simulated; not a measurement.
{"title": "The residual resistivity of RhSi (MnP type) with Rh on sites of Si, 12.0 for each 100 of all its sites, which is 24% of its Si sites", "composition, at.%": {"Si": 38.0, "Rh": 62.0}, "the perfect crystal": "RhSi (MnP type), Pnma (62)", "series": ["The residual resistivity of RhSi (MnP type) with Rh on sites of Si", "The residual resistivity of RhSi (MnP type) with defects, about 12 for each 100 of all the crystal's sites", "The residual resistivity of silicides with the other element on sites of Si, about 12 for each 100 of all the crystal's sites"], "method": "The Kubo–Greenwood formula, summed by our own script on the levels and velocities of plane-wave PAW DFT in VASP 6.6.1, in r²SCAN, PBEsol and LDA, all on structures that PBEsol relaxed at 400 eV on 2×2×2 k-points. Each method has one self-consistent run on each cell, on 8 other inequivalent k-points, at 400 eV, with a Gaussian smearing of 0.1 eV and the PBE PAW datasets Si and Rh. The runs have no spin, and no moments were tried. A periodic cell conducts perfectly by itself, so each one's conductivity, as a mean over directions, was summed with an added scattering rate η of 0.1 to 0.5 eV (a Lorentzian's half width), and fitted to 1/(ρ + aη) + cη. The result is the cells' mean ρ, and the extrapolation is our own. The atoms are at rest, so it leaves out phonons, as well as grain boundaries, surfaces, spin–orbit coupling and localisation beyond the cell.", "structures found by": "Three supercells of different shapes each had 100 Si and 100 Rh sites. In each, 24 random Si atoms were replaced by Rh. Each cell was shaken and relaxed on the learned potential PET-MAD, and PBEsol then relaxed its atoms and its cell. The disorder is frozen in, and wasn't annealed. We didn't calculate whether the crystal would hold so much, or would hold it in this form, so a real film may instead have other defects, clusters or a second phase.", "our tests": "We compared about 680 of our results with about 3 defects for each 100 sites, in PBEsol, with the dilute limit by another method and program, which they needn't match exactly. In hosts with ample carriers, about 530 defects with no spin gave a median of 0.99 times that limit, with four fifths between 0.78 and 1.22 times, and all between 0.3 and 2.5. Another 70 weak scatterers, whose limit is under 5 µΩ·cm, gave 0.8 to 2.3 times, and 34 that were run with spin 0.2 to 1.9. In semimetals and other hosts with few carriers, 46 gave 0.1 to 3.3 times. That leaves out the cases that we call unresolved and ten whose guests lay in another place, and no larger amount was compared. The functionals share these errors, so their spread is no bound on them.", "lab check": "This method narrowly passed its lab check on crystals. r²SCAN (or PBEsol, for three with moments) was off by a factor of 1.32 on average, where our limit for passing is 1.35, against the measured residual resistivities of 21 crystals with 2 to 26% of vacancies or solutes. It gave 0.6 to 1.3 times the measured value, but 3.5 times for one nitride whose perfect crystal is unstable. It put in the right order all ten pairs that differ only in amount, and whose measured values differ by over 20%. None had interstitials or exchanged atoms, and none was of NiAl, TiN, Ru, Mo, Rh or Ir.", "doubts": ["Some of these results are doubtful; see the notes after them."], "results": {"r²SCAN": {"the residual resistivity, in µΩ·cm": 181, "the same from each cell alone, µΩ·cm": [178, 172, 192], "the same from η of 0.2 to 0.6 eV, µΩ·cm": 180, "the same for the perfect crystal, which should give zero, µΩ·cm": 26.9, "states at the Fermi level, per eV and atom": 0.55, "the perfect crystal's states there": 0.26}, "PBEsol": {"the residual resistivity, in µΩ·cm": 178, "the same from each cell alone, µΩ·cm": [177, 170, 188], "the same from η of 0.2 to 0.6 eV, µΩ·cm": 177, "the same for the perfect crystal, which should give zero, µΩ·cm": 31.8, "states at the Fermi level, per eV and atom": 0.59, "the perfect crystal's states there": 0.28}, "LDA": {"the residual resistivity, in µΩ·cm": 177, "the same from each cell alone, µΩ·cm": [176, 169, 187], "the same from η of 0.2 to 0.6 eV, µΩ·cm": 176, "the same for the perfect crystal, which should give zero, µΩ·cm": 31.9, "states at the Fermi level, per eV and atom": 0.59, "the perfect crystal's states there": 0.29}}, "the methods' range, as % of their mean": 2, "the resistivity over the number of defects for each 100 of all the sites, µΩ·cm": {"r²SCAN": 15, "PBEsol": 15, "LDA": 15}, "each element's rough share of the states at the Fermi level within the atoms' spheres, in r²SCAN, %": {"Si": 4, "Rh": 96}, "the relaxed cells, in PBEsol": {"density, g/cm³": 9.15, "the perfect crystal's density, g/cm³": 8.05, "swelling over the perfect crystal with as many sites, % by volume (unsure by 0.5 points or more)": 0.0, "the largest principal strain of any cell against the perfect crystal, at equal volumes, % (unsure by up to 2 points)": 10.2, "rms move of the atoms from their sites, Å": 0.5, "shortest and typical distance from an atom of the first element to the nearest of the second, Å": {"Si–Si": [2.5, 2.66], "Si–Rh": [2.25, 2.35], "Rh–Rh": [2.47, 2.66]}}, "the first cell": {"vectors, Å": [[-6.066, 11.37, -0.096], [-10.98, -5.082, -6.87], [-5.43, -2.631, 13.753]], "atoms, Å": [["Si", -9.98, -1.46, -3.13], ["Si", -15.07, -0.97, 6.77], ["Si", -10.19, 1.39, -3.55], ["Si", -12.84, 1.52, 6.3], ["Si", -15.28, 2.45, -0.01], ["Si", -15.5, 1.78, 3.51], ["Si", -12.23, 2.84, 2.89], ["Si", -7.45, 3.97, -0.54], ["Si", -15.3, 2.33, 6.68], ["Si", -10.06, 4.43, -3.64], ["Si", -12.57, 1.61, 10.01], ["Si", -12.85, 4.2, 6.82], ["Si", -15.26, 5.47, -0.06], ["Si", -15.26, 4.81, 3.44], ["Si", -7.37, 7.05, -0.01], ["Si", -15.15, 5.28, 7.35], ["Si", -15.62, 4.65, 10.48], ["Si", -12.63, 4.84, 10.35], ["Si", -12.95, 7.11, 7.03], ["Si", -9.36, -3.09, 0.17], ["Si", -10.14, -4.13, 3.45], ["Si", -12.61, 7.87, 2.81], ["Si", -7.4, 10.03, -0.22], ["Si", -9.42, -3.58, 6.71], ["Si", -9.78, -4.04, 10.72], ["Si", -12.42, 8.05, 9.68], ["Si", -7.22, -1.72, 6.21], ["Si", -9.8, -1.16, 3.39], ["Si", -9.61, -0.73, 6.94], ["Si", -9.71, -1.2, 10.24], ["Si", -6.81, -0.85, 10.25], ["Si", -7.37, 1.1, 6.8], ["Si", -9.74, 1.91, -0.37], ["Si", -9.74, 1.74, 3.65], ["Si", -9.61, 2.31, 7.53], ["Si", -6.94, 1.78, 10.49], ["Si", -7.28, 4.25, 7.19], ["Si", -9.72, 5.03, -0.03], ["Si", -18.25, -0.67, 6.72], ["Si", -10.16, 4.09, 10.76], ["Si", -17.77, 0.0, 3.33], ["Si", -9.87, 7.68, 0.23], ["Si", -10.58, 6.48, 3.55], ["Si", -7.14, 7.36, 3.1], ["Si", -10.02, 7.36, 6.7], ["Si", -10.26, 7.15, 10.56], ["Si", -17.84, 2.86, 2.78], ["Si", -18.67, 4.29, -0.62], ["Si", -3.75, -0.6, 0.23], ["Si", -4.22, -1.66, 3.51], ["Si", -7.2, 10.3, 3.16], ["Si", -18.53, 4.51, 6.22], ["Si", -3.75, -0.72, 7.17], ["Si", -4.01, 2.02, 0.37], ["Si", -4.68, 0.87, 3.77], ["Si", -12.26, -3.4, -3.49], ["Si", -12.49, -3.9, 6.93], ["Si", -15.16, -3.3, 1.08], ["Si", -12.78, -1.53, -0.34], ["Si", -4.29, 4.64, 0.37], ["Si", -5.01, 3.47, 4.03], ["Si", -12.5, -0.56, -3.74], ["Si", -12.49, -1.03, 6.77], ["Si", -15.06, -0.35, 0.39], ["Si", -15.5, -1.19, 3.94], ["Si", -12.17, -0.29, 3.04], ["Si", -12.83, 1.41, -0.39], ["Si", -15.98, 1.1, -3.13], ["Si", -12.53, 2.29, -3.94], ["Si", -13.1, 4.17, -0.77], ["Si", -20.72, 2.01, 6.84], ["Si", -15.85, 4.19, -3.26], ["Si", -12.48, 5.23, -4.11], ["Si", -13.1, 7.09, -0.64], ["Si", -15.01, -6.06, 6.95], ["Si", -9.53, -4.17, -3.45], ["Rh", -7.0, -1.06, -0.37], ["Rh", -14.86, -3.71, 6.95], ["Rh", -6.57, -1.04, -3.26], ["Rh", -8.39, -2.3, -4.71], ["Rh", -8.55, 0.26, -2.34], ["Rh", -11.19, -2.04, -5.09], ["Rh", -5.12, 0.37, -1.41], ["Rh", -7.42, 1.53, -0.25], ["Rh", -11.98, -0.85, 10.33], ["Rh", -13.85, -1.97, 8.63], ["Rh", -8.71, 2.92, -2.46], ["Rh", -11.39, 0.77, -5.45], ["Rh", -5.43, 2.98, -1.2], ["Rh", -13.85, 1.29, 1.8], ["Rh", -13.83, 3.16, 4.73], ["Rh", -16.68, 1.2, 1.51], ["Rh", -11.14, 2.96, 5.72], ["Rh", -14.07, 0.84, 8.21], ["Rh", -8.52, 5.65, -2.12], ["Rh", -16.79, 0.99, 8.22], ["Rh", -5.86, 5.63, -1.18], ["Rh", -12.57, 5.19, 3.29], ["Rh", -14.13, 4.0, 1.44], ["Rh", -14.11, 5.88, 5.4], ["Rh", -16.93, 3.95, 0.86], ["Rh", -11.41, 5.71, 5.7], ["Rh", -14.22, 3.57, 8.85], ["Rh", -8.6, 8.41, -1.65], ["Rh", -16.86, 3.76, 7.8], ["Rh", -11.3, 5.74, 12.24], ["Rh", -14.35, 6.62, 1.85], ["Rh", -8.37, -2.87, 4.45], ["Rh", -10.88, -4.62, 1.14], ["Rh", -11.6, 8.29, 4.93], ["Rh", -14.16, 6.38, 9.27], ["Rh", -7.93, -2.76, 11.39], ["Rh", -10.84, -4.85, 8.41], ["Rh", -11.14, 8.55, 12.48], ["Rh", -9.42, -0.51, -0.02], ["Rh", -6.45, -1.01, 3.44], ["Rh", -8.24, -2.02, 1.82], ["Rh", -8.41, -0.03, 4.99], ["Rh", -11.12, -1.82, 1.5], ["Rh", -5.5, -0.17, 5.75], ["Rh", -1.93, 1.11, -0.03], ["Rh", -8.24, -2.3, 8.39], ["Rh", -8.31, 0.12, 11.69], ["Rh", -11.05, -2.21, 8.19], ["Rh", -16.62, -5.08, 5.42], ["Rh", -6.74, 1.78, 3.69], ["Rh", -8.43, 0.6, 2.14], ["Rh", -8.46, 2.77, 5.45], ["Rh", -11.12, 1.07, 1.45], ["Rh", -5.64, 2.58, 6.21], ["Rh", -13.05, -1.17, -6.66], ["Rh", -10.31, 1.64, 10.4], ["Rh", -8.54, 0.51, 8.83], ["Rh", -8.47, 2.84, 12.08], ["Rh", -11.29, 0.67, 7.99], ["Rh", -16.75, -2.32, 5.65], ["Rh", -10.18, 3.99, 3.32], ["Rh", -7.15, 4.36, 3.48], ["Rh", -8.66, 3.34, 1.35], ["Rh", -8.81, 5.59, 4.85], ["Rh", -11.43, 3.65, 0.74], ["Rh", -5.78, 5.31, 5.76], ["Rh", -9.51, 4.69, 7.21], ["Rh", -8.4, 3.35, 9.36], ["Rh", -19.5, 0.5, 4.79], ["Rh", -11.44, 3.5, 8.74], ["Rh", -16.54, 0.52, 5.41], ["Rh", -7.73, 6.93, 6.76], ["Rh", -8.86, 6.19, 1.89], ["Rh", -8.8, 8.2, 4.46], ["Rh", -11.62, 6.42, 1.05], ["Rh", -16.95, 2.84, -1.76], ["Rh", -18.47, 2.09, 6.55], ["Rh", -8.59, 6.27, 9.14], ["Rh", -19.44, 3.39, 4.36], ["Rh", -11.38, 6.25, 8.56], ["Rh", -16.64, 3.31, 4.9], ["Rh", -8.68, 9.05, 1.71], ["Rh", -2.72, -0.41, 5.03], ["Rh", -5.35, -2.14, 1.29], ["Rh", -16.96, 5.72, -1.73], ["Rh", -4.65, -1.7, 10.25], ["Rh", -17.67, 5.24, 3.16], ["Rh", -19.77, 3.76, 1.45], ["Rh", -13.65, -5.18, 5.07], ["Rh", -5.49, -2.42, 7.76], ["Rh", -16.89, 6.12, 5.55], ["Rh", -13.08, -3.81, 0.28], ["Rh", -2.91, 0.31, 2.36], ["Rh", -14.03, -2.9, -1.96], ["Rh", -5.59, 0.5, 1.4], ["Rh", -11.08, -2.86, -1.45], ["Rh", -15.56, -3.51, 3.56], ["Rh", -12.31, -3.45, 3.24], ["Rh", -13.94, -5.13, 2.34], ["Rh", -13.66, -2.28, 5.14], ["Rh", -5.84, 0.26, 8.42], ["Rh", -10.98, -2.46, 5.37], ["Rh", -3.29, 3.06, 2.42], ["Rh", -14.11, -0.17, -1.86], ["Rh", -5.95, 3.2, 1.46], ["Rh", -11.35, -0.04, -1.7], ["Rh", -13.85, -1.55, 2.0], ["Rh", -13.85, 0.38, 4.51], ["Rh", -16.63, -1.52, 1.9], ["Rh", -11.11, 0.24, 5.07], ["Rh", -4.13, 7.21, 0.15], ["Rh", -14.23, 0.79, -4.62], ["Rh", -14.2, 2.6, -2.2], ["Rh", -6.05, 5.93, 1.62], ["Rh", -11.42, 2.72, -1.88], ["Rh", -14.19, 3.78, -4.79], ["Rh", -14.14, 5.66, -2.31], ["Rh", -6.0, 8.83, 1.44], ["Rh", -11.35, 5.56, -1.81], ["Rh", -12.48, 7.51, -3.62], ["Rh", -19.69, 3.84, 8.24], ["Rh", -8.3, -2.77, -1.92], ["Rh", -10.97, -4.77, -5.22], ["Rh", -11.35, 8.55, -1.39]]}, "notes_on_the_results": {"doubts": ["The perfect crystal should give zero, but gives 27 µΩ·cm in r²SCAN, 32 µΩ·cm in PBEsol and 32 µΩ·cm in LDA, as the fit can take low transitions between a crystal's own bands for scattering. But these cells' spectrum in PBEsol is flat on average up to 0.3 eV, and each method's value is within 10% of what its lowest 0.05 eV gives with no fit, so the fit probably doesn't err so here.", "The perfect crystal has few or slow carriers, which so few k-points sample poorly, so with few or weak defects the value may be off severalfold.", "In the relaxation up to 37% of a cell's atoms on sites moved by over 0.6 Å, so the lattice has partly rebuilt itself, and the name says only how it began.", "A cell changed its shape by 10%, which a film's surroundings might not allow.", "A relaxation stopped early, with forces of up to 0.42 eV/Å and pressures of up to 0.9 GPa."]}, "run_times": ["relaxations with the learned potential PET-MAD, and not DFT, 4 runs (200 atoms): 24 to 105 s each on 4 vCPUs (Intel Xeon).", "PBEsol relaxation, in VASP, 10 runs (200 atoms): 743 to 6,273 s each on 32 vCPUs (AMD EPYC, Intel Xeon).", "r²SCAN single point with optical matrix elements, in VASP, 6 runs (200 atoms): 1,760 to 4,596 s each on 32 vCPUs (AMD EPYC, Intel Xeon).", "PBEsol single point with optical matrix elements, in VASP, 6 runs (200 atoms): 848 to 3,376 s each on 32 vCPUs (AMD EPYC, Intel Xeon).", "LDA single point with optical matrix elements, in VASP, 6 runs (200 atoms): 1,538 to 2,903 s each on 32 vCPUs (AMD EPYC, Intel Xeon)."]}